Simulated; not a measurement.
{"formula": "Au12In3Ga", "space_group": "P4/mmm", "property": "Bader charges", "method": {"name": "r²SCAN, with Bader's analysis of the density", "program": "our DFT code", "known_error": "In our tests on over 100 crystals, our DFT code's and VASP's mean charges of an element differed by 0.01 e in the median, and by about 0.3 e at most, in perchlorates, where our DFT code's match a calculation with all the electrons."}, "notes": ["Sites are numbered by element in the order of the structure's list, and are given only where an element's atoms differ by 0.05 e or more.", "A Bader charge is not an oxidation state: in a salt it's usually smaller, and in an alloy it also counts how the atoms share the space.", "Our own script averages the atoms' charges, and gives any maximum of the density on a bond between two like atoms of a non-metal or metalloid to those atoms.", "Electrons between the atoms, as in an electride, count as an atom's unless the density has a maximum there.", "The values leave out spin–orbit coupling."], "values": {"mean_charges_e": {"Au": -0.29, "In": 0.91, "Ga": 0.69}, "charges_of_unlike_sites_e": {"Au1": -0.31, "Au2": -0.19, "Au3": -0.3, "Au4": -0.3, "Au5": -0.28}, "mean_basin_volumes_Å3": {"Au": 19.2, "In": 15.4, "Ga": 13.2}}, "structure": {"cell": {"a": 4.182, "c": 16.546}, "sites": [["Au", "1a", 0, 0, 0], ["Au", "1b", 0, 0, 0.5], ["Au", "2g", 0, 0, 0.2543], ["Au", "4i", 0, 0.5, 0.1271], ["Au", "4i", 0, 0.5, 0.381], ["In", "1c", 0.5, 0.5, 0], ["In", "2h", 0.5, 0.5, 0.2538], ["Ga", "1d", 0.5, 0.5, 0.5]], "relaxed_in": "r²SCAN", "starting_structure": "a calculated one from the Alexandria database"}, "ground_state": {"method": "r²SCAN", "program": "our DFT code", "energy_above_hull_meV_per_atom": 46, "magnetic_order": "none"}, "run_times": {"this_property": ["Our DFT code, r²SCAN single point with Bader charges (16 atoms, 726 k-points): 36 s on 16 vCPUs (Intel Xeon)."]}}